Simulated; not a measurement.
{"formula": "BaSn(PO4)2", "space_group": "P-3", "property": "phonon spectrum", "method": {"name": "harmonic phonons by finite displacements in r²SCAN", "program": "The DFT code for the forces and phonopy 4.13 for the interpolation, with our own scripts for the force constants and sums", "known_error": "In our tests of r²SCAN on insulators without moments, the highest optical frequency at Γ, without any longitudinal shift, was typically 1.3% from the measured one (91 crystals) and the entropy at 298 K 1.2% (62), with nine in ten within about 6 and 4%, but one soft polar mode was 30% too low."}, "notes": ["The force constants are from frozen waves at 8 distinct wavevectors, on a superlattice that is at least 15 Å across.", "The LO–TO splitting is from Born charges and ε∞ found by perturbation theory with r²SCAN.", "The optical frequencies at Γ are without the shift of the longitudinal modes.", "The sums over the modes are given whether or not the crystal survives to each temperature, and leave out anharmonicity and thermal expansion.", "An instability between the calculated wavevectors could be missed, as could a weak one to a uniform strain.", "The Debye temperature is that of a Debye spectrum with the same mean frequency, and can lie far from the usual one, which rests on the sound waves.", "The dispersion's lines are in the reciprocal axes of the conventional cell, and run from Γ up to the wave that doubles the primitive cell. A point with * is interpolated, which is least sure for the lowest branches, and can make a real mode imaginary. At ζ = 0 the longitudinal modes have their shift for that direction.", "The values leave out spin–orbit coupling.", "The remaining notes are on the crystal's structure and ground state.", "The gap in r²SCAN is typically 20 to 30% too narrow, by our tests."], "values": {"has_imaginary_modes": false, "highest_frequency_cm-1": 1179, "optical_frequencies_at_gamma_cm-1": [75, 75, 103, 115, 115, 136, 136, 206, 224, 241, 241, 259, 259, 351, 397, 414, 414, 431, 431, 515, 537, 610, 610, 615, 615, 985, 985, 1009, 1016, 1016, 1017, 1095, 1177], "highest_longitudinal_frequency_at_gamma_cm-1": 1179, "frequencies_at_zone_boundary_cm-1": {"A": [55, 55, 56, 56, 73, 101, 101, 113, 159, 159, 208, 208, 213, 242, 278, 278, 351, 412, 420, 420, 426, 426, 536, 543, 608, 608, 616, 616, 984, 984, 1016, 1016, 1017, 1017, 1177, 1179], "M": [64, 73, 86, 93, 101, 117, 154, 154, 160, 181, 186, 219, 234, 268, 277, 281, 330, 383, 403, 416, 431, 432, 519, 522, 604, 624, 629, 641, 988, 994, 1001, 1029, 1043, 1101, 1116, 1154], "L": [67, 78, 89, 98, 102, 118, 145, 146, 154, 188, 196, 216, 234, 256, 269, 291, 332, 381, 406, 413, 419, 449, 517, 522, 604, 623, 624, 645, 988, 996, 1001, 1028, 1044, 1102, 1111, 1153]}, "dispersion_cm-1": {"(ζ, 0, 0)": {"ζ = 0": [0, 0, 0, 75, 89, 103, 115, 115, 136, 147, 206, 224, 241, 241, 259, 320, 351, 397, 414, 424, 431, 431, 515, 537, 610, 610, 615, 634, 985, 985, 1009, 1016, 1017, 1095, 1131, 1177], "ζ = 1/4*": [53, 56, 81, 88, 97, 108, 121, 140, 154, 166, 192, 217, 231, 249, 274, 298, 360, 376, 415, 421, 425, 432, 515, 531, 605, 618, 626, 635, 986, 997, 1007, 1019, 1027, 1097, 1125, 1165], "ζ = 1/2": [64, 73, 86, 93, 101, 117, 154, 154, 160, 181, 186, 219, 234, 268, 277, 281, 330, 383, 403, 416, 431, 432, 519, 522, 604, 624, 629, 641, 988, 994, 1001, 1029, 1043, 1101, 1116, 1154]}, "(ζ, ζ, 0)": {"ζ = 0": [0, 0, 0, 75, 89, 103, 115, 115, 136, 147, 206, 224, 241, 241, 259, 320, 351, 397, 414, 424, 431, 431, 515, 537, 610, 610, 615, 634, 985, 985, 1009, 1016, 1017, 1095, 1131, 1177], "ζ = 1/3": [73, 77, 83, 83, 134, 134, 150, 150, 179, 179, 195, 198, 251, 251, 265, 277, 358, 358, 409, 417, 417, 435, 519, 519, 615, 628, 628, 633, 996, 996, 1016, 1016, 1039, 1109, 1109, 1152], "ζ = 1/2": [64, 73, 86, 93, 101, 117, 154, 154, 160, 181, 186, 219, 234, 268, 277, 281, 330, 383, 403, 416, 431, 432, 519, 522, 604, 624, 629, 641, 988, 994, 1001, 1029, 1043, 1101, 1116, 1154]}, "(0, 0, ζ)": {"ζ = 0": [0, 0, 0, 75, 75, 115, 115, 136, 136, 145, 206, 241, 241, 242, 259, 259, 351, 412, 414, 414, 431, 431, 537, 543, 610, 610, 615, 615, 985, 985, 1016, 1016, 1017, 1017, 1177, 1179], "ζ = 1/4*": [31, 31, 45, 70, 70, 106, 106, 132, 148, 148, 210, 223, 223, 242, 271, 271, 351, 412, 417, 417, 429, 429, 537, 543, 609, 609, 616, 616, 985, 985, 1016, 1016, 1017, 1017, 1177, 1179], "ζ = 1/2": [55, 55, 56, 56, 73, 101, 101, 113, 159, 159, 208, 208, 213, 242, 278, 278, 351, 412, 420, 420, 426, 426, 536, 543, 608, 608, 616, 616, 984, 984, 1016, 1016, 1017, 1017, 1177, 1179]}}, "density_of_states": {"bin_width_cm-1": 100, "percent_of_modes": [12, 18, 14, 6, 11, 6, 11, 0, 0, 5, 10, 7]}, "mean_frequency_cm-1": 471, "mean_frequency_by_element_cm-1": {"Ba": 82, "Sn": 215, "P": 650, "O": 507}, "debye_temperature_of_the_mean_frequency_K": 903, "widest_gap_cm-1": 339, "branch_groups": [{"branches": 16, "range_cm-1": [0, 320], "kinetic_energy_percent": {"O": 55, "Ba": 19, "Sn": 15, "P": 11}}, {"branches": 6, "range_cm-1": [330, 449], "kinetic_energy_percent": {"O": 87}}, {"branches": 2, "range_cm-1": [514, 543], "kinetic_energy_percent": {"O": 78, "P": 22}}, {"branches": 4, "range_cm-1": [604, 645], "kinetic_energy_percent": {"O": 67, "P": 30}}, {"branches": 8, "range_cm-1": [984, 1179], "kinetic_energy_percent": {"O": 71, "P": 29}}], "zero_point_energy_meV_per_atom": 87.6, "vibrational_free_energy_meV_per_atom": {"50 K": 87, "100 K": 85, "200 K": 76, "298 K": 60, "600 K": -21, "1000 K": -181}, "vibrational_entropy_J_per_K_mol_atoms": {"50 K": 1.7, "100 K": 5.5, "200 K": 12.7, "298 K": 18.7, "600 K": 32.2, "1000 K": 43.8}, "isochoric_heat_capacity_J_per_K_mol_atoms": {"50 K": 3.5, "100 K": 7.7, "200 K": 13.2, "298 K": 16.6, "600 K": 21.6, "1000 K": 23.6}, "isochoric_specific_heat_at_298_K_J_per_g_K": 0.448, "mean_on_site_force_constant_N_per_m": {"Ba": 67, "Sn": 467, "P": 1022, "O": 349}, "rms_displacement_along_one_axis_at_298_K_Å": {"Ba": 0.1, "Sn": 0.069, "P": 0.072, "O": 0.101}, "rms_displacement_along_one_axis_at_0_K_Å": {"Ba": 0.04, "Sn": 0.032, "P": 0.04, "O": 0.06}, "rms_displacement_by_axis_at_298_K_Å": {"Ba": {"c": 0.099, "perpendicular to c": 0.101}, "Sn": {"c": 0.074, "perpendicular to c": 0.066}, "P": {"c": 0.08, "perpendicular to c": 0.068}, "O": {"c": 0.111, "perpendicular to c": 0.095}}}, "structure": {"cell": {"a": 4.916, "c": 7.842}, "sites": [["Ba", "1a", 0, 0, 0], ["Sn", "1b", 0, 0, 0.5], ["P", "2d", "1/3", "2/3", 0.2745], ["O", "2d", "1/3", "2/3", 0.0816], ["O", "6g", 0.0606, 0.3497, 0.3386]], "relaxed_in": "r²SCAN", "starting_structure": "a calculated one from the Alexandria database"}, "ground_state": {"method": "r²SCAN", "program": "dft", "energy_above_hull_meV_per_atom": 0, "magnetic_order": "none"}, "notes_on_the_results": {"notes": ["The zone's boundary is listed only where a wave doubles the cell. The softest mode there has 42% of its kinetic energy on O, 42% on Sn and 16% on P, and moves the atoms mostly perpendicular to c."]}, "run_times": {"this_property": ["r²SCAN single point, 60 runs: from 11 s (12 atoms, 72 k-points) to 40 s (24 atoms, 36 k-points) on 4 vCPUs (Intel Xeon), summing to 32 min.", "r²SCAN single point, 54 runs: from 13 s (36 atoms, 24 k-points) to 64 s (72 atoms, 12 k-points) on 16 vCPUs (Intel Xeon), summing to 32 min.", "r²SCAN DFPT permittivity and Born charges with their ground state (12 atoms, 75 k-points, further k-points of its own for the field's response): 18 s on 16 vCPUs (Intel Xeon).", "phonopy, phonon spectrum and thermal properties from given force constants (12 atoms): 6 s on 4 vCPUs (AMD EPYC).", "phonopy, phonon density of states from given force constants (12 atoms): 4 s on 4 vCPUs (AMD EPYC).", "phonopy, phonon dispersion from given force constants (12 atoms): 2 s on 4 vCPUs (AMD EPYC).", "Together these used 11 vCPU-hours."]}}